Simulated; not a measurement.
{"formula": "HfZr3Sn2N2", "space_group": "P3m1", "property": "Bader charges", "method": {"name": "r²SCAN, with Bader's analysis of the density", "program": "our DFT code", "known_error": "In our tests on over 100 crystals, our DFT code's and VASP's mean charges of an element differed by 0.01 e in the median, and by about 0.3 e at most, in perchlorates, where our DFT code's match a calculation with all the electrons."}, "notes": ["Sites are numbered by element in the order of the structure's list, and are given only where an element's atoms differ by 0.05 e or more.", "A Bader charge is not an oxidation state: in a salt it's usually smaller, and in an alloy it also counts how the atoms share the space.", "Our own script averages the atoms' charges, and gives any maximum of the density on a bond between two like atoms of a non-metal or metalloid to those atoms.", "Electrons between the atoms, as in an electride, count as an atom's unless the density has a maximum there.", "The values leave out spin–orbit coupling."], "structure": {"cell": {"a": 3.293, "c": 14.593}, "sites": [["Hf", "1a", 0, 0, 0], ["Zr", "1a", 0, 0, 0.3268], ["Zr", "1b", "1/3", "2/3", 0.4992], ["Zr", "1b", "1/3", "2/3", 0.8291], ["Sn", "1a", 0, 0, 0.6643], ["Sn", "1b", "1/3", "2/3", 0.1622], ["N", "1c", "2/3", "1/3", 0.4131], ["N", "1c", "2/3", "1/3", 0.9195]], "relaxed_in": "r²SCAN", "starting_structure": "a calculated one from the Open Quantum Materials Database"}, "values": {"mean_charges_e": {"Hf": 1.6, "Zr": 1.47, "Sn": -1.02, "N": -1.98}, "charges_of_unlike_sites_e": {"Zr1": 1.49, "Zr2": 1.5, "Zr3": 1.42}, "mean_basin_volumes_Å3": {"Hf": 14.0, "Zr": 14.6, "Sn": 27.1, "N": 12.5}}, "ground_state": {"method": "r²SCAN", "program": "our DFT code", "energy_above_hull_meV_per_atom": 92, "magnetic_order": "none"}, "run_times": {"this_property": ["Our DFT code, r²SCAN single point with Bader charges (8 atoms, 900 k-points): 24 s on 4 vCPUs (AMD EPYC)."]}}